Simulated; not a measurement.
{"formula": "WSeS", "space_group": "P-3m1", "property": "point defect", "of": {"defect": "Se vacancy"}, "method": {"name": "DD-RSH-CAM supercell at one k-point, with the atoms held where r²SCAN+rVV10 left them after a search in PBEsol, and corrected for its size", "program": "VASP 6.6.1, with our DFT code for the band gap and the permittivities, and pydefect 0.10.1 for the correction", "known_error": "Seven anion vacancies' levels were 0.2 eV from measured ones on average."}, "notes": ["Charges from +2 to −2 were calculated, in a supercell of 54 atoms whose images lie 9.7 Å apart. There, at one mean-value k-point, away from Γ, VASP relaxed nine defect structures with PBEsol, and then, with r²SCAN+rVV10, the best at each charge that the defect held. A relaxation stops, often at its first step in the second functional, once it is predicted to gain under 4 meV more in the first or 8 meV in the second, and that gain is counted. One that runs out of steps may have up to 50 meV left. The size correction (after Kumagai and Oba) uses a static permittivity of 5.9 to 14.1 by axis."], "caution": "The crystal's structure or ground state is in some doubt; see the notes after the results.", "structure": {"cell": {"a": 3.234, "c": 12.83}, "sites": [["W", "2d", "1/3", "2/3", 0.2402], ["Se", "2d", "1/3", "2/3", 0.6274], ["S", "2d", "1/3", "2/3", 0.879]], "relaxed_in": "r²SCAN+rVV10", "starting_structure": "a calculated one from the Materials Project"}, "values": {"host_band_gap_eV": 1.4, "stable_charges": [0, -1], "transition_levels": [{"charges": "0/-1", "above_valence_band_eV": 1.15, "below_conduction_band_eV": 0.25}]}, "ground_state": {"method": "r²SCAN+rVV10", "program": "our DFT code", "energy_above_hull_meV_per_atom": 11, "magnetic_order": "none"}, "notes_on_the_results": {"notes": ["VASP then ran DD-RSH-CAM on three of the defect's structures and on the perfect cell, with the atoms held. Those are the states that were stable in r²SCAN or might become so, and the hybrid hasn't tested any other charge. The valence-band top is the perfect cell's highest level, moved by r²SCAN's step from its k-point to the true top, and the gap of 1.4 eV is DD-RSH-CAM's by our DFT code. These values leave out spin–orbit coupling, which narrows the ground state's gap by 0.05 eV. DD-RSH-CAM's share of exact exchange falls from 100% at short range to 9% at long range, which is the inverse of the crystal's electronic permittivity, and is half way between at 0.4 Å. Where a band edge is made of d levels whose shell isn't full, DD-RSH-CAM's gap can be far too wide: by 1 to 3 eV in the monoxides from MnO to NiO (Liu et al., 2020, J. Phys.: Condens. Matter 32, 015502). In our tests it is 0.7 eV too wide in TiO₂, whose shell is empty, and in LiCoO₂, whose cobalt has no moment, it is 6.5 eV where HSE06 gives 4.2.", "As the Fermi level rises through the gap, the defect's charge goes from 0 to −1. (0/−1) lies 1.15 eV above the valence-band top and 0.25 eV below the conduction-band bottom. No positive state was found to be stable in the gap.", "Counting from the valence-band top, the study from r²SCAN+rVV10's energies, in HSE06's gap of 1.4 eV, has (0/−1) at 1.05 eV. That puts (0/−1) 0.34 eV below HSE06's conduction-band bottom.", "At a charge of 0, its 3 nearest W (at first 2.52 Å away) move about 0.05 Å inwards. At a charge of −1, with one unpaired electron and 55% of the atoms' spin on one W, its 3 nearest W (at first 2.52 Å away) move about 0.05 Å inwards.", "The remaining notes are on the crystal's structure and ground state.", "Only estimates put some other structures of this formula higher, so one may still be lower. They rest on stored DFT results in VASP's r²SCAN+rVV10, shifted by a fit to the scale of our DFT code's r²SCAN+rVV10. Only the shift depends on structures that a learned potential relaxed.", "At its size, the gap in r²SCAN+rVV10 is typically 20 to 40% too narrow, by our tests, and can be under half the real one."]}, "run_times": {"this_property": ["Our DFT code, r²SCAN DFPT permittivity and Born charges with their ground state (6 atoms, 225 k-points, further k-points of its own for the field's response): 11 s on 16 vCPUs (AMD EPYC).", "Our DFT code, RPA@r²SCAN dielectric matrix at one q-point with its ground state (6 atoms, 9 k-points, 1,043 empty bands, 150 eV screening cutoff): 8 s on 16 vCPUs (AMD EPYC).", "Our DFT code, DD-RSH-CAM single point, 2 runs (6 atoms, 225 k-points): 32 to 40 s each on 16 vCPUs (AMD EPYC).", "Our DFT code, DD-RSH-CAM's screened stand-in single point with band energies (6 atoms, 225 k-points, bands at 3 k-points): 79 s on 16 vCPUs (AMD EPYC).", "Our DFT code, r²SCAN single point, 2 runs (6 atoms): 6 s (98 k-points) and 8 s (432 k-points) on 4 vCPUs (AMD EPYC).", "Our DFT code, r²SCAN single point with band energies, 4 runs (6 atoms): from 5 s (225 k-points, bands at 4 k-points) to 11 s (98 k-points, bands at 96 k-points) on 4 vCPUs (AMD EPYC), summing to 30 s.", "Our DFT code, HSE06 single point with band energies (6 atoms, 225 k-points, bands at 4 k-points): 71 s on 16 vCPUs (Intel Xeon).", "Our DFT code, r²SCAN DFPT Γ-point phonons, permittivity and Born charges with their ground state (6 atoms, 225 k-points, further k-points of its own for the field's response): 32 s on 4 vCPUs (AMD EPYC 9R45).", "pydefect, finite-size charge corrections, 11 runs: 2 to 3 s each on 4 vCPUs, summing to 23 s.", "Its runs, timed or not, include those on the perfect crystal, and the semilocal search for the defect's structures."]}}